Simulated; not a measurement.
{"formula": "Cs5U2S4AtCl8", "space_group": "Immm", "property": "electric field gradients and quadrupole couplings", "method": {"name": "r²SCAN+rVV10", "program": "dft", "known_error": "In our tests on 74 crystals, none a known magnet or with a U, 83 quadrupole couplings lay typically 10% from the measured ones, but small ones can be far off, and in four salts with nearly degenerate d orbitals Fe's Mössbauer splittings were mostly 1.6 to 3 times too large."}, "notes": ["The gradients are for atoms at rest. Vzz is the tensor's principal value of largest size. A coupling is the size of eQVzz/h, for the isotope's tabulated quadrupole moment Q (Stone, IAEA, INDC(NDS)-0833, 2021). A site's number counts its element's sites in the structure's order.", "Spin–orbit coupling is left out, which can move the gradients at and beside U and At. In our tests it moved some heavy elements' by next to nothing, and Bi's in Bi₂Se₃ by over half.", "We haven't compared a gradient at At with measurement, so the known error doesn't cover it.", "The gradients are those of the magnetic state, whose order, uneven filling of the orbitals or slight distortion can give a site a gradient or an asymmetry that the structure's symmetry forbids. Where it makes a site's atoms differ, the largest is given. An NQR line leaves out the hyperfine field of that order, which would split it.", "The remaining notes are on the crystal's structure and ground state.", "Nearly all the compounds of At from which the hull is built are copies of like elements' compounds, so a missing competing phase is likelier than usual.", "Spin–orbit coupling, left out unless a result names it, is strong in At. In our r²SCAN tests it raised four astatides' formation energies by 0.2 eV per At atom, lowered KAtF₄'s by as much, and narrowed the astatides' gaps by up to 0.9 eV.", "A partly filled 5f shell has several states in r²SCAN, and a calculation can end in one that is up to 0.1 eV per atom above the lowest, with another gap and another ranking of the magnetic orders.", "The ground state's moments on uranium are the spins alone, without the orbital moments that spin–orbit coupling brings. The real moments on uranium, and their order, may be quite different, or they may vanish.", "r²SCAN puts the filled 5f levels of uranium too high and the empty ones too low, so the real gap may be much wider than r²SCAN's, as it was by 1.5 to 2 eV in our tests of three dioxides.", "With spin–orbit coupling a gap in r²SCAN+rVV10 is usually too narrow, so it needn't be nearer the real one than the gap without.", "r²SCAN+rVV10 can choose the wrong magnetic order, or give one to a crystal that really has none."], "values": {"sites": {"Cs1": {"Vzz_1e21_V_per_m2": -1.32, "asymmetry": 0.36, "isotope": "133Cs", "quadrupole_coupling_size_MHz": 0.109, "highest_NQR_line_MHz": 0.023}, "Cs2": {"Vzz_1e21_V_per_m2": -4.06, "asymmetry": 0.06, "isotope": "133Cs", "quadrupole_coupling_size_MHz": 0.337, "highest_NQR_line_MHz": 0.072}, "U": {"Vzz_1e21_V_per_m2": null}, "S": {"Vzz_1e21_V_per_m2": 23.7, "asymmetry": 0.05, "isotope": "33S", "quadrupole_coupling_size_MHz": 39.8, "highest_NQR_line_MHz": 19.9}, "At": {"Vzz_1e21_V_per_m2": -2.14, "asymmetry": 0.32}, "Cl1": {"Vzz_1e21_V_per_m2": 3.81, "asymmetry": 0.35, "Vzz_axis": "towards a neighbouring U", "isotope": "35Cl", "quadrupole_coupling_size_MHz": 7.52, "highest_NQR_line_MHz": 3.84}, "Cl2": {"Vzz_1e21_V_per_m2": 3.21, "asymmetry": 0.56, "Vzz_axis": "towards a neighbouring U", "isotope": "35Cl", "quadrupole_coupling_size_MHz": 6.34, "highest_NQR_line_MHz": 3.33}}}, "structure": {"cell": {"a": 7.477, "b": 10.461, "c": 17.375}, "sites": [["Cs", "2a", 0, 0, 0], ["Cs", "8l", 0, 0.259, 0.3359], ["U", "4j", 0.5, 0, 0.391], ["S", "8n", 0.2408, 0.4009, 0], ["At", "2b", 0, 0.5, 0.5], ["Cl", "8l", 0, 0.2406, 0.1396], ["Cl", "8m", 0.2572, 0, 0.2785]], "relaxed_in": "r²SCAN+rVV10", "starting_structure": "a guess, made by putting other elements into another crystal's structure, with its cell estimated from like compounds, by learned potentials and a fit to DFT's volumes"}, "ground_state": {"method": "r²SCAN+rVV10", "program": "dft", "energy_above_hull_meV_per_atom": 0, "magnetic_order": "antiferromagnetic"}, "notes_on_the_results": {"notes": ["In 10²¹ V/m², Vzz comes out as −17.5 (asymmetry 0.80) at U. That isn't given as a value, since the f shell may be partly filled, and this calculation can't be relied on for which of its orbitals are filled.", "By Löwdin's projections, Cl1's p orbital along the axis of Vzz holds 1.76 electrons, and the two across it 1.83 each on average; Cl2's p orbital along the axis of Vzz holds 1.74 electrons, and the two across it 1.80 each on average. These counts move charge from anions to cations, so they compare only between sites with like neighbours, and to about 0.03 electron. In our tests an imbalance of under 0.2 electron followed the gradient poorly.", "The remaining notes are on the crystal's structure and ground state.", "Against the structure on which the magnetic orders were first compared, the lowest one's relaxation shifts atoms by up to 0.07 Å."]}, "run_times": {"this_property": ["r²SCAN+rVV10 single point with electric field gradients (20 atoms, 72 k-points, spin-polarised): 1.7 min on 16 vCPUs (Intel Xeon).", "r²SCAN+rVV10 single point (20 atoms, 72 k-points, spin-polarised): 1.7 min on 16 vCPUs (Intel Xeon).", "Together these used 54 vCPU-minutes."]}}